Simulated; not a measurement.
{"formula": "ZnVP2O7", "space_group": "P2_1/c", "property": "surface energy and band edges", "of": {"face": "(0 0 1)", "termination": "O, with O (out of VO2) at 0.50 Å, P at 1.05 Å, O at 1.73 Å, VO (out of VO2) at 2.16 Å, O at 2.33 Å and Zn at 2.88 Å beneath it as cut"}, "method": {"name": "r²SCAN+U (U = 1 eV on V) on a slab", "program": "dft"}, "notes": ["The cut isn't flat, but goes round some atoms.", "The cut breaks 10.1 V–O (2.16 to 2.24 Å) and 6.7 Zn–O (2.03 to 2.09 Å) bonds per nm², for the two new faces together.", "With a U, the d or f electrons at a face may have several states, and no other was sought.", "The slab is bare and stoichiometric. A learned potential (PET-OMat) chose its cut and starting positions, from which r²SCAN+U relaxed it, with its middle held.", "The remaining notes are on the crystal's structure and ground state.", "In our tests on oxides, the gap in r²SCAN with a U missed measured ones by 0.5 eV on average, and was about as often too wide as too narrow.", "r²SCAN+U can choose the wrong magnetic order, or give one to a crystal that really has none."], "caution": "Some of these results are doubtful; see the notes after them.", "values": {"surface_energy_J_per_m2": null, "ionisation_energy_eV": null, "electron_affinity_eV": null}, "structure": {"cell": {"a": 7.031, "b": 8.447, "c": 9.036, "beta": 113}, "sites": [["Zn", "4e", 0.1949, 0.0562, 0.3122], ["V", "4e", 0.2654, 0.0747, 0.8938], ["P", "4e", 0.0312, 0.7199, 0.9679], ["P", "4e", 0.4359, 0.7305, 0.2533], ["O", "4e", 0.0177, 0.0896, 0.6584], ["O", "4e", 0.0507, 0.6171, 0.402], ["O", "4e", 0.1226, 0.2244, 0.4508], ["O", "4e", 0.2487, 0.666, 0.0965], ["O", "4e", 0.3833, 0.2371, 0.3009], ["O", "4e", 0.3798, 0.612, 0.801], ["O", "4e", 0.4719, 0.6009, 0.3784]], "relaxed_in": "r²SCAN+U (U = 1 eV on V)", "starting_structure": "a calculated one from the Materials Project", "slab": {"atoms": 88, "thickness_A": 16.6, "surface_cell": {"a": 7.03, "b": 8.45, "gamma": 90.0}}}, "ground_state": {"method": "r²SCAN+U", "program": "dft", "energy_above_hull_meV_per_atom": 14, "magnetic_order": "antiferromagnetic"}, "notes_on_the_results": {"notes": ["More than 3.5 Å below the face, neighbouring atoms move 0.6 Å against each other as the slab relaxes, so it may no longer be a piece of this crystal. So its figures are unreliable, and none is given as a value.", "The remaining notes are on the crystal's structure and ground state.", "Learned potentials relaxed some other structures of this formula and put them higher, and DFT didn't calculate them, so one may still be lower."], "on_the_method": {"known_error": "None applies, since it gives no value."}}, "run_times": {"this_property": ["The learned potential PET-OMat, first guess at the structure, which DFT may not use (44 atoms): 12 s on 4 vCPUs (Intel Xeon).", "The learned potential PET-OMat, screening and relaxations of candidate slabs, 4 runs: from 2.9 min (at most 96 atoms, 1 face) to 21 min (at most 200 atoms, 9 faces) on 16 vCPUs (AMD EPYC), summing to 38 min.", "r²SCAN+U relaxation in a fixed cell, 5 runs (spin-polarised, cell with vacuum): from 72 s (88 atoms, 4 k-points, 5 steps) to 2.4 min (132 atoms, 4 k-points, 7 steps) on 16 vCPUs (AMD EPYC), summing to 8.5 min.", "r²SCAN+U single point, 10 runs (spin-polarised): from 27 s (44 atoms, 3×3×3 k-mesh) to 3.1 min (88 atoms, 9 k-points, cell with vacuum) on 16 vCPUs, summing to 13 min.", "r²SCAN+U single point with band energies, 3 runs (spin-polarised): from 20 s (44 atoms, 20 k-points, bands at 1 k-point) to 5.0 min (132 atoms, 9 k-points, bands at 17 k-points, cell with vacuum) on 16 vCPUs (AMD EPYC), summing to 9.8 min.", "HSE06 single point, 3 runs (spin-polarised): from 95 s (44 atoms, 20 k-points) to 5.0 min (88 atoms, 4 k-points, cell with vacuum) on 16 vCPUs (AMD EPYC), summing to 9.1 min.", "Together these used 21 vCPU-hours.", "These runs were for 3 cuts of its faces together."]}}